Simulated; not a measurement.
{"material": "amorphous SiO₂/largely crystalline HfO₂ with an oxide layer of 75% Tm and 25% In", "family": "dipole layers between amorphous silica and largely crystalline hafnia", "design": {"dopant": "Tm", "codopant": "In", "share": 25}, "added_cations_1e14_per_cm2": {"In": 1.81, "Tm": 5.44}, "method": "Learned potentials made this structure. NEP89 quenched the two films, and PET-MAD relaxed them, and then, with every mass set to 25 u, melted the middle of the stack at 5000 K, held it at 3200 K for 4.5 ps, cooled it to 1400 K in 9 ps and then to 100 K, and relaxed it. r²SCAN in our DFT code at 500 eV (PAW, Γ point, dipole correction) then relaxed it for up to 12 steps, towards 0.12 eV/Å. Atoms tagged 0 stayed where the potentials put them, and those tagged 2 moved as one body. The undoped stacks' and crystalline oxides' values were calculated beforehand in our DFT code, with the same PAW files. A threshold shift is the vacuum step of a blank, which is the same stack with a layer of HfO₂, less this stack's. The learned potential is poor for open 4f shells, so it melted Lu in place of Tm, and only the DFT relaxation tells the two apart. There Tm is trivalent, with its 4f electrons held in the core, so their levels are left out of the gap.", "check_against_measurements": "This method missed its check: for six elements, differences between mean shifts were 0.32 V off, where 0.25 was allowed and predicting no change gives 0.44. That supports a large change's direction, and not its size. The other quantities are unchecked. No measured shift was compared for In. No measured shift was compared for Tm.", "limits": "There is no silicon channel, gate metal or fixed charge, and the layer was put at the interface by hand. The potentials have no explicit long-range electrostatics. PET-MAD's energies favour large dipoles more than r²SCAN's do, so it probably exaggerates differences between layers. The slab's free faces can set its gap. The melt's height is fixed by an assumed volume for each oxide, which the added thickness mostly repeats.", "note": "This is one small glass. Its step scatters from glass to glass by 0.6 to 1.2 V, depending on the layer, so only the mean of many is a prediction. A state's shares are as our DFT code divides it among the atoms, and another division would give other shares.", "caution": "Some of these results are doubtful; see the notes after them.", "zero_of_the_shifts": "The blank only adds HfO₂ to HfO₂, which should shift nothing, yet its vacuum step lies 0.26 ± 0.05 V from that of the stack with no layer, for an unknown cause. So the zero of these shifts is unsure by about that much, and those from the blank were mostly more negative than the measured ones. This layer's mean shift is negative from the blank and positive from the stack with no layer, so the calculation doesn't show which way it moves a threshold.", "threshold_shift_of_all_cells_V": {"mean": -0.171, "standard_error": 0.075, "cells": 128, "mean_from_the_stack_with_no_layer": 0.094}, "r2SCAN": {"vacuum_step_hafnia_less_silica_eV": -1.375, "slab_gap_eV": 4.034, "highest_filled_state_shares": {"Si": 0.03, "O": 0.96, "Hf": 0.0, "Tm": 0.01, "In": 0.0}, "lowest_empty_state_shares": {"Si": 0.02, "O": 0.55, "Hf": 0.09, "Tm": 0.08, "In": 0.26}, "threshold_shift_V": -0.252, "largest_force_left_eV_per_angstrom": 0.123, "dopants": {"In": {"effective_coordination_number": 5.22, "oxygen_bond_angstrom": 2.167, "share_of_its_oxygens_on_Si": 0.18, "share_of_its_oxygens_on_Hf": 0.82}, "Tm": {"effective_coordination_number": 5.24, "oxygen_bond_angstrom": 2.214, "share_of_its_oxygens_on_Si": 0.38, "share_of_its_oxygens_on_Hf": 0.65}}, "Si_O_Si_bridges": 41, "oxygens_on_one_Si": 14, "O_O_bonds": 0}, "structure_from_the_learned_potentials": {"cell_angstrom": [10.5, 10.5, 29.0], "elements": "Si Si O O Si O O Si O Si Si Si O O O O Si Si O O O O Si O O O O O Si O Si O O O O O Si O Si O Si O O O O O O O O O Si O Si Si Si Si O Si O O O O O Si Si O O O O O O Si O O O O O O Hf O O O O O Hf O O Hf O Hf O O Hf O O O Hf Hf O Hf Hf O O Hf O O O O Hf Hf O Hf Hf Hf O O O O Hf O O O O O O O Hf O Hf Hf O O Hf O O O O Hf Hf Hf O Hf O O Tm O O O O Tm Tm O Tm O O Tm Tm O In O O O O In", "tags": "10011110111001011101001010100101101010011100011111101000111000010011101011221221211222222111112112122221121222212121111222111111212221212121112211111111111111111111", "positions_angstrom": [[5.072, 4.723, 11.159], [10.06, 7.42, 6.232], [2.42, 7.739, 7.37], [3.547, 7.863, 9.608], [6.51, 7.895, 15.383], [0.773, 3.468, 9.487], [2.024, 5.613, 10.434], [6.4, 3.985, 6.778], [6.398, 0.395, 10.798], [2.508, 1.594, 11.814], [1.209, 10.125, 13.784], [7.18, 6.887, 5.926], [9.618, 8.591, 7.284], [4.78, 9.345, 12.216], [2.889, 2.609, 8.294], [0.797, 9.224, 9.913], [1.286, 4.223, 10.827], [7.727, 3.955, 9.571], [6.654, 5.325, 5.836], [0.197, 4.695, 11.947], [2.307, 5.9, 5.575], [6.117, 7.909, 5.195], [3.031, 6.838, 10.735], [0.992, 3.598, 6.768], [4.112, 4.121, 9.966], [8.722, 7.001, 5.366], [10.015, 7.157, 11.261], [6.251, 1.048, 8.342], [8.091, 9.01, 7.648], [8.928, 4.909, 10.14], [3.432, 8.661, 8.22], [1.906, 0.953, 10.471], [1.666, 1.055, 13.087], [0.709, 1.144, 8.216], [6.488, 4.583, 10.398], [4.889, 4.062, 7.348], [9.369, 5.628, 11.57], [2.571, 5.163, 8.049], [4.986, 8.916, 5.82], [2.799, 2.413, 18.022], [1.505, 0.057, 9.201], [2.127, 7.744, 11.757], [0.806, 8.001, 5.328], [0.138, 6.085, 6.993], [6.625, 2.439, 6.197], [4.08, 1.368, 11.77], [0.174, 10.436, 15.013], [6.228, 2.914, 15.361], [0.319, 9.357, 12.597], [7.97, 2.3, 9.765], [3.436, 5.768, 16.38], [2.778, 10.134, 8.213], [0.618, 8.372, 11.355], [1.266, 2.675, 8.103], [3.678, 4.028, 8.414], [6.469, 0.862, 6.717], [4.373, 6.244, 11.436], [5.322, 0.32, 12.001], [5.248, 4.171, 12.634], [7.447, 4.266, 7.977], [7.717, 10.283, 6.661], [4.834, 8.659, 7.426], [3.55, 8.438, 5.133], [7.276, 0.779, 9.543], [1.484, 5.181, 6.823], [7.299, 7.582, 7.411], [2.178, 3.234, 11.832], [8.066, 9.863, 9.095], [0.121, 7.848, 16.372], [5.354, 0.035, 5.792], [4.845, 4.91, 16.547], [2.321, 7.546, 5.756], [7.81, 7.981, 20.249], [5.018, 0.877, 20.007], [3.629, 4.396, 23.816], [6.074, 7.89, 23.863], [10.249, 0.89, 19.941], [6.394, 6.138, 22.051], [7.511, 0.89, 22.331], [7.852, 2.495, 18.044], [3.673, 6.135, 21.855], [10.299, 7.918, 19.682], [2.419, 7.813, 20.116], [8.928, 9.638, 21.854], [7.511, 4.389, 22.337], [8.882, 7.89, 23.812], [3.628, 0.891, 23.806], [2.262, 7.887, 22.333], [6.069, 0.886, 23.856], [4.277, 2.892, 16.418], [5.581, 5.884, 19.049], [5.998, 6.837, 14.27], [9.139, 9.665, 19.707], [5.358, 2.965, 18.562], [8.876, 0.892, 23.808], [2.527, 0.905, 20.211], [6.456, 7.803, 18.731], [10.176, 6.138, 23.44], [8.134, 6.344, 18.211], [2.262, 4.389, 22.337], [4.927, 9.636, 23.435], [6.393, 2.64, 22.049], [1.148, 9.639, 22.053], [6.307, 0.839, 15.113], [5.743, 9.283, 15.008], [6.073, 4.385, 23.867], [3.045, 6.664, 17.744], [8.921, 2.643, 21.855], [4.925, 6.137, 23.443], [2.259, 0.89, 22.336], [3.672, 2.646, 21.856], [1.197, 7.969, 18.19], [7.514, 7.888, 22.337], [3.842, 2.516, 19.777], [1.143, 6.138, 22.046], [7.723, 0.871, 20.165], [2.383, 4.491, 16.475], [0.294, 5.954, 18.102], [9.126, 2.615, 19.679], [8.88, 4.396, 23.813], [3.675, 9.636, 21.85], [1.142, 2.639, 22.046], [3.302, 2.607, 14.816], [4.95, 7.939, 20.167], [5.171, 1.061, 16.782], [2.842, 4.418, 19.993], [9.364, 9.561, 16.227], [7.928, 9.668, 18.037], [10.175, 9.637, 23.442], [3.8, 6.299, 19.756], [0.824, 7.886, 23.863], [0.818, 0.89, 23.864], [4.924, 2.638, 23.442], [7.87, 4.388, 20.099], [0.823, 4.386, 23.863], [10.412, 4.217, 19.929], [3.632, 7.889, 23.805], [3.875, 9.619, 19.721], [10.173, 2.639, 23.44], [9.353, 5.991, 19.778], [3.18, 6.322, 14.898], [6.395, 0.898, 18.523], [6.398, 9.637, 22.043], [8.922, 6.14, 21.854], [1.886, 3.992, 14.256], [6.164, 0.965, 13.216], [5.451, 9.562, 18.423], [2.515, 9.56, 18.207], [0.082, 3.623, 15.025], [9.094, 2.748, 16.111], [6.691, 4.826, 14.015], [8.076, 4.724, 15.996], [6.752, 4.543, 17.907], [6.081, 7.344, 16.821], [2.47, 9.289, 14.257], [4.057, 8.098, 13.691], [1.291, 0.864, 18.448], [8.162, 8.068, 15.448], [9.318, 6.283, 16.387], [8.199, 0.728, 15.708], [8.3, 5.487, 12.745], [10.439, 2.553, 17.844], [10.457, 9.766, 17.94], [1.32, 4.134, 18.273]]}, "structure_after_r2SCAN": {"cell_angstrom": [10.5, 10.5, 29.0], "elements": "Si Si O O Si O O Si O Si Si Si O O O O Si Si O O O O Si O O O O O Si O Si O O O O O Si O Si O Si O O O O O O O O O Si O Si Si Si Si O Si O O O O O Si Si O O O O O O Si O O O O O O Hf O O O O O Hf O O Hf O Hf O O Hf O O O Hf Hf O Hf Hf O O Hf O O O O Hf Hf O Hf Hf Hf O O O O Hf O O O O O O O Hf O Hf Hf O O Hf O O O O Hf Hf Hf O Hf O O Tm O O O O Tm Tm O Tm O O Tm Tm O In O O O O In", "tags": "10011110111001011101001010100101101010011100011111101000111000010011101011221221211222222111112112122221121222212121111222111111212221212121112211111111111111111111", "positions_angstrom": [[5.097, 4.724, 11.149], [10.06, 7.42, 6.232], [2.42, 7.739, 7.37], [3.585, 7.846, 9.581], [6.788, 7.893, 15.052], [0.766, 3.482, 9.469], [2.06, 5.606, 10.429], [6.4, 3.985, 6.778], [6.57, 0.414, 10.788], [2.612, 1.631, 11.708], [1.457, 10.112, 13.754], [7.18, 6.887, 5.926], [9.618, 8.591, 7.284], [4.73, 9.462, 11.983], [2.889, 2.609, 8.294], [0.821, 9.227, 9.923], [1.304, 4.225, 10.798], [7.77, 3.964, 9.554], [6.654, 5.325, 5.836], [0.217, 4.695, 11.904], [2.307, 5.9, 5.575], [6.117, 7.909, 5.195], [3.065, 6.831, 10.699], [0.992, 3.598, 6.768], [4.144, 4.157, 9.943], [8.722, 7.001, 5.366], [10.068, 7.181, 11.284], [6.251, 1.048, 8.342], [8.091, 9.01, 7.648], [8.951, 4.964, 10.088], [3.432, 8.661, 8.22], [1.863, 0.988, 10.446], [1.958, 0.994, 13.026], [0.709, 1.144, 8.216], [6.533, 4.512, 10.443], [4.889, 4.062, 7.348], [9.408, 5.65, 11.529], [2.571, 5.163, 8.049], [4.986, 8.916, 5.82], [3.09, 2.354, 17.705], [1.504, 0.062, 9.195], [2.19, 7.743, 11.73], [0.806, 8.001, 5.328], [0.138, 6.085, 6.993], [6.625, 2.439, 6.197], [4.173, 1.49, 11.419], [0.505, 10.556, 15.007], [6.441, 2.843, 15.144], [0.452, 9.368, 12.634], [8.066, 2.317, 9.691], [3.83, 5.791, 16.123], [2.778, 10.134, 8.213], [0.68, 8.388, 11.369], [1.266, 2.675, 8.103], [3.678, 4.028, 8.414], [6.469, 0.862, 6.717], [4.426, 6.273, 11.398], [5.34, 0.417, 11.823], [5.169, 4.194, 12.635], [7.447, 4.266, 7.977], [7.717, 10.283, 6.661], [4.834, 8.659, 7.426], [3.55, 8.438, 5.133], [7.358, 0.807, 9.488], [1.484, 5.181, 6.823], [7.299, 7.582, 7.411], [2.215, 3.252, 11.785], [8.127, 9.881, 9.066], [0.365, 7.793, 16.061], [5.354, 0.035, 5.792], [5.251, 4.937, 16.098], [2.321, 7.546, 5.756], [8.112, 7.955, 19.912], [5.297, 0.877, 19.705], [3.91, 4.383, 23.481], [6.355, 7.878, 23.529], [10.536, 0.878, 19.593], [6.674, 6.126, 21.717], [7.791, 0.878, 21.997], [8.168, 2.455, 17.692], [3.954, 6.123, 21.52], [10.607, 7.902, 19.426], [2.72, 7.806, 19.792], [9.208, 9.625, 21.52], [7.792, 4.377, 22.003], [9.162, 7.878, 23.478], [3.908, 0.879, 23.472], [2.543, 7.875, 21.998], [6.35, 0.873, 23.522], [4.545, 2.885, 16.134], [5.865, 5.869, 18.708], [6.16, 6.865, 13.974], [9.44, 9.639, 19.39], [5.636, 2.957, 18.242], [9.156, 0.88, 23.473], [2.797, 0.888, 19.874], [6.758, 7.775, 18.399], [10.456, 6.126, 23.106], [8.497, 6.315, 17.845], [2.543, 4.377, 22.003], [5.208, 9.624, 23.1], [6.673, 2.628, 21.714], [1.428, 9.626, 21.719], [6.539, 0.773, 14.888], [5.998, 9.275, 14.689], [6.354, 4.373, 23.532], [3.443, 6.735, 17.418], [9.202, 2.631, 21.52], [5.205, 6.124, 23.108], [2.54, 0.878, 22.001], [3.953, 2.634, 21.522], [1.478, 7.952, 17.885], [7.795, 7.875, 22.002], [4.106, 2.492, 19.456], [1.424, 6.125, 21.711], [8.005, 0.857, 19.835], [2.855, 4.481, 16.345], [0.688, 5.97, 17.861], [9.422, 2.595, 19.364], [9.16, 4.383, 23.478], [3.956, 9.623, 21.516], [1.423, 2.626, 21.711], [3.442, 2.679, 14.598], [5.251, 7.922, 19.84], [5.388, 1.006, 16.515], [3.132, 4.406, 19.671], [9.581, 9.478, 15.977], [8.236, 9.632, 17.694], [10.455, 9.625, 23.108], [4.099, 6.297, 19.436], [1.105, 7.874, 23.528], [1.099, 0.878, 23.53], [5.205, 2.626, 23.107], [8.145, 4.358, 19.755], [1.103, 4.374, 23.528], [10.688, 4.194, 19.614], [3.912, 7.877, 23.471], [4.168, 9.602, 19.394], [10.454, 2.626, 23.105], [9.66, 6.009, 19.438], [3.377, 6.234, 14.631], [6.656, 0.911, 18.231], [6.679, 9.624, 21.709], [9.202, 6.128, 21.52], [2.22, 4.262, 14.12], [6.05, 1.086, 13.089], [5.782, 9.56, 18.15], [2.829, 9.534, 17.877], [0.356, 4.278, 15.128], [9.372, 2.725, 15.83], [6.734, 4.78, 13.983], [8.269, 4.633, 15.728], [7.085, 4.516, 17.637], [6.343, 7.373, 16.497], [2.678, 9.207, 14.204], [4.273, 8.094, 13.461], [1.576, 0.816, 18.062], [8.42, 8.055, 15.063], [9.8, 6.036, 15.928], [8.472, 0.697, 15.364], [8.352, 5.461, 12.695], [10.736, 2.549, 17.508], [10.743, 9.677, 17.672], [1.608, 4.111, 17.986]]}, "notes_on_the_results": {"known_limit": "Where our DFT code holds a lanthanide's 4f shell in the core, it uses pslibrary's PAW files with an added f projector. That projector was set by agreement with VASP, so a repeat in VASP isn't wholly independent. "}, "run_times": ["melt and quench of 2 cells with the learned potential PET-MAD, 64 runs (164 atoms): 2,062 to 6,628 s each on 4 vCPUs (AMD EPYC, Intel Xeon).", "r²SCAN relaxation in our DFT code, 128 runs (164 atoms): 166 to 1,168 s each on 16 vCPUs (AMD EPYC, Intel Xeon).", "HSE06 single point in our DFT code, 4 runs (164 atoms): 522 to 1,091 s each on 16 vCPUs (AMD EPYC, Intel Xeon)."]}